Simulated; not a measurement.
{"formula": "C10H16Cl3N5Os", "space_group": "C2/c", "property": "Mössbauer parameters", "of": {"nucleus": "189Os"}, "method": {"name": "r²SCAN+rVV10", "program": "dft", "known_error": "These runs use's own PAW data, which differ from the ground state's."}, "notes": ["The parameters are for atoms at rest. Velocities are for the γ ray of 36.2 keV. The coupling is eQVzz, for the ground level's tabulated quadrupole moment Q of +860 mb (Stone, IAEA, INDC(NDS)-0833, 2021).", "The isomer shift is against a source of ¹⁸⁹Ir, from the density at the nucleus by a straight line that is fitted to the measured shifts of 5 sites. So few sites, none of them in an alloy, make the known error itself unsure, and three of them are complex ions, which we calculated in salts of our own choice. We haven't compared this nucleus's calculated couplings with measured ones.", "Spin–orbit coupling is left out, which can move the gradients at and beside Os. In our tests it moved some heavy elements' by next to nothing, and Bi's in Bi₂Se₃ by over half.", "Where the asymmetry is near 1, the signs and Vzz's axis say little.", "The remaining notes are on the crystal's structure and ground state.", "In a crystal of molecules, the gap in r²SCAN+rVV10 was typically 35 to 45% narrower than by G₀W₀ in our tests."], "values": {"sites": {"Os": {"isomer_shift_mm_per_s": -0.71, "quadrupole_coupling_mm_per_s": 20.72, "Vzz_1e21_V_per_m2": 29.1, "asymmetry": 0.93, "Vzz_axis": "along b (towards a neighbouring N)"}}}, "structure": {"cell": {"a": 10.058, "b": 14.568, "c": 10.033, "beta": 91.77}, "sites": [["Os", "4e", 0, 0.158, 0.25], ["C", "8f", 0.118, 0.3447, 0.5489], ["C", "8f", 0.1372, 0.4798, 0.3799], ["C", "8f", 0.1848, 0.2322, 0.7382], ["C", "8f", 0.1827, 0.4165, 0.4874], ["C", "8f", 0.2066, 0.3096, 0.6461], ["N", "4e", 0, 0.2704, 0.25], ["N", "8f", 0.1792, 0.1423, 0.3569], ["N", "8f", 0.1953, 0.0789, 0.4549], ["H", "8f", 0.0194, 0.3192, 0.5251], ["H", "8f", 0.0339, 0.4648, 0.353], ["H", "8f", 0.1048, 0.1887, 0.699], ["H", "8f", 0.1228, 0.0319, 0.4702], ["H", "8f", 0.1454, 0.4487, 0.9114], ["H", "8f", 0.1585, 0.2567, 0.8368], ["H", "8f", 0.1979, 0.4726, 0.2918], ["H", "8f", 0.2259, 0.3096, 0.2476], ["Cl", "4e", 0, 0.9841, 0.25], ["Cl", "8f", 0.1089, 0.1407, 0.0458]], "relaxed_in": "r²SCAN+rVV10", "starting_structure": "a measured one from the Crystallography Open Database"}, "ground_state": {"method": "r²SCAN+rVV10", "program": "dft", "energy_above_hull_meV_per_atom": 255, "magnetic_order": "none"}, "notes_on_the_results": {"notes": ["By Löwdin's projections in the DFT code, Os's d orbitals hold 6.15 electrons, and dxy + dx²−y² − (dxz + dyz)/2 − dz² is +0.66, with z along the axis of Vzz. These counts move charge from anions to cations, so they compare only between sites with like neighbours, and to about 0.03 electron. A positive imbalance makes Vzz more positive, but uneven p orbitals, which aren't counted, often outweigh it."]}, "run_times": {"this_property": ["r²SCAN+rVV10 single point with electric field gradients (70 atoms, 63 k-points): 97 s on 4 vCPUs (Intel Xeon).", "r²SCAN+rVV10 single point (70 atoms, 63 k-points): 25 s on 16 vCPUs (AMD EPYC).", "Together these used 13 vCPU-minutes."]}}